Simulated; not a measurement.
{"material": "amorphous B₂O₃ on Si", "family": "amorphous insulators on silicon, germanium and other cubic channels", "design": {"channel": "Si", "host": "B", "guest": null, "share": 0.1, "nitrogen": 0}, "what": "one periodic stack of amorphous B₂O₃ and Si(001), with two interfaces", "formula": "B58O103Si88", "method": "A stack is periodic, with two abrupt interfaces on Si(001), and has no native oxide, interlayer, hydrogen or fixed charge. The insulator has just enough extra anions to take the electrons of the faces' cut bonds. The insulator was melted and quenched between the faces by the learned potential PET-MAD, with every mass set to 25 u, under restraints that keep the channel whole, its back bonds free of anions, the anions apart and the film unpolarised. Then r²SCAN relaxed it for up to about eight steps at one k-point, with the channel's inner planes held, and lined up the two sides by the potentials at their atoms. The insulator's edges are medians over 6 cells of the glass alone, which PET-MAD quenched and r²SCAN relaxed. They are from PBE0 with 1/ε∞ of exact exchange, in one snapshot of PET-MAD's zero-point and 300 K vibrations. The channel's edges are HSE06's at r²SCAN's lattice, with the valence edge raised as spin–orbit coupling raises r²SCAN's. The code is our DFT code, but for the channel's lattice and spin–orbit shift and the glass's ε∞, which are VASP's.", "check_against_measurements": {"summary": "This method failed its check, against internal photoemission from one group on 12 channels and photoemission from seven groups on silicon. Between channels, a change in the insulator's conduction edge over the channel's valence edge was 0.68 eV off (root mean square), where 0.5 was allowed and predicting no change gives 0.70. A change of insulator was 0.69 eV off for electrons, against 0.64, and 0.87 for holes, against 0.92. Without silica, both were about twice as far off as predicting no change. Against internal photoemission, the conduction edges of insulators other than silica lay 0.5 eV too low on silicon, on average, and 0.5 eV too high on germanium. Barriers for holes were 0.7 eV too high on average, and Al₂O₃'s and HfO₂'s on silicon 0.9 to 2.3 eV too high. Nine of the alloy channels weren't compared, SiGe among them. The channel's gap, which the barrier for electrons subtracts, is unchecked, as are the density, the permittivity and the bonds.", "properties": {}}, "caveats": ["The potential feels no long-range field, and it sets where the ions near the interface end up, and so the interface's dipole. Melting eight pairs again in r²SCAN moved their mean barriers by up to 0.7 eV, and the standard errors leave that out.", "A stack has a gap if r²SCAN gives it over 0.3 eV at its one k-point. The others are averaged in, and the mean is unsound if they are the majority.", "By our own rule, a cell is partly crystallised if its cations' strongest Bragg peak is over half a perfect crystal's. Glassy ones have 0.15 to 0.4 of it, and some lie between.", "The hybrid's gaps of these glasses can miss those of real films by about 2 eV either way. Silica's is 9.9 eV against a measured 8.9 (Afanas'ev and Stesmans, 2000)."], "this_stack": {"electron_barrier_ev": 4.104, "hole_barrier_ev": 5.163, "r2scan_gap_at_one_k_point_ev": 0.487}, "mean_of_all_stacks": {"electron_barrier_ev": 3.426, "hole_barrier_ev": 5.84, "percent_with_a_gap": 100.0}, "partly_crystallised": false, "strongest_bragg_peak_of_the_cations": 0.14, "mean_atom_of_the_channel_faces": {"bonds_to_insulator_anions": 2.0, "bonds_to_insulator_cations": 0.0, "bonds_along_the_face": 0.0, "share_with_under_four_bonds": 0.062}, "largest_force_left_ev_angstrom": 0.106, "quench_ps": 13.8, "structure_from_learned_potential": {"lattice_angstrom": [[10.88, 0.0, 0.0], [0.0, 10.88, 0.0], [0.0, 0.0, 34.151]], "sites_fractional": [["Si", 0.0338, 0.0215, 0.4014], ["Si", 0.2368, 0.2288, 0.398], ["Si", 0.9812, 0.4776, 0.3977], ["Si", 0.2714, 0.7631, 0.3936], ["Si", 0.4729, 0.965, 0.3961], ["Si", 0.7711, 0.2798, 0.3992], ["Si", 0.5193, 0.5159, 0.3951], ["Si", 0.7175, 0.7251, 0.3991], ["Si", 0.1255, 0.3711, 0.3592], ["Si", 0.3755, 0.1193, 0.3584], ["Si", 0.1271, 0.8781, 0.3582], ["Si", 0.3788, 0.6228, 0.3557], ["Si", 0.6305, 0.3764, 0.3568], ["Si", 0.8774, 0.1235, 0.3636], ["Si", 0.6219, 0.8684, 0.3575], ["Si", 0.8726, 0.6256, 0.3607], ["Si", 0.9979, 0.2468, 0.3197], ["Si", 0.2499, 0.0003, 0.3176], ["Si", 0.9983, 0.7508, 0.3201], ["Si", 0.2482, 0.4975, 0.3189], ["Si", 0.5008, 0.2485, 0.3194], ["Si", 0.7516, 0.0008, 0.3211], ["Si", 0.5002, 0.7488, 0.3165], ["Si", 0.7528, 0.5035, 0.3179], ["Si", 0.125, 0.125, 0.2787], ["Si", 0.375, 0.375, 0.2787], ["Si", 0.125, 0.625, 0.2787], ["Si", 0.375, 0.875, 0.2787], ["Si", 0.625, 0.125, 0.2787], ["Si", 0.875, 0.375, 0.2787], ["Si", 0.625, 0.625, 0.2787], ["Si", 0.875, 0.875, 0.2787], ["Si", 0.0, 0.0, 0.2389], ["Si", 0.25, 0.25, 0.2389], ["Si", 0.0, 0.5, 0.2389], ["Si", 0.25, 0.75, 0.2389], ["Si", 0.5, 0.0, 0.2389], ["Si", 0.75, 0.25, 0.2389], ["Si", 0.5, 0.5, 0.2389], ["Si", 0.75, 0.75, 0.2389], ["Si", 0.125, 0.375, 0.1991], ["Si", 0.375, 0.125, 0.1991], ["Si", 0.125, 0.875, 0.1991], ["Si", 0.375, 0.625, 0.1991], ["Si", 0.625, 0.375, 0.1991], ["Si", 0.875, 0.125, 0.1991], ["Si", 0.625, 0.875, 0.1991], ["Si", 0.875, 0.625, 0.1991], ["Si", 0.0, 0.25, 0.1593], ["Si", 0.25, 0.0, 0.1593], ["Si", 0.0, 0.75, 0.1593], ["Si", 0.25, 0.5, 0.1593], ["Si", 0.5, 0.25, 0.1593], ["Si", 0.75, 0.0, 0.1593], ["Si", 0.5, 0.75, 0.1593], ["Si", 0.75, 0.5, 0.1593], ["Si", 0.125, 0.125, 0.1195], ["Si", 0.375, 0.375, 0.1195], ["Si", 0.125, 0.625, 0.1195], ["Si", 0.375, 0.875, 0.1195], ["Si", 0.625, 0.125, 0.1195], ["Si", 0.875, 0.375, 0.1195], ["Si", 0.625, 0.625, 0.1195], ["Si", 0.875, 0.875, 0.1195], ["Si", 0.0024, 0.9958, 0.0803], ["Si", 0.2547, 0.2498, 0.0798], ["Si", 0.0047, 0.5006, 0.0803], ["Si", 0.2492, 0.7518, 0.077], ["Si", 0.4982, 0.9961, 0.0779], ["Si", 0.7532, 0.2454, 0.0819], ["Si", 0.506, 0.4946, 0.0786], ["Si", 0.7508, 0.7455, 0.0791], ["Si", 0.132, 0.3783, 0.04], ["Si", 0.3688, 0.123, 0.038], ["Si", 0.1204, 0.8787, 0.0362], ["Si", 0.385, 0.6256, 0.0384], ["Si", 0.6343, 0.3631, 0.0404], ["Si", 0.8728, 0.118, 0.0428], ["Si", 0.6322, 0.874, 0.0386], ["Si", 0.8776, 0.6161, 0.0401], ["Si", 0.9981, 0.2476, 0.0072], ["Si", 0.2048, 0.0441, 0.9977], ["Si", 0.9638, 0.7722, 0.001], ["Si", 0.2646, 0.4965, 0.0005], ["Si", 0.5304, 0.2149, 0.0027], ["Si", 0.7541, 0.0035, 0.9974], ["Si", 0.5085, 0.7529, 0.9983], ["Si", 0.7924, 0.4525, 0.0023], ["O", 0.9567, 0.6489, 0.8119], ["O", 0.2755, 0.4611, 0.6284], ["O", 0.014, 0.7441, 0.4541], ["O", 0.6212, 0.8906, 0.4857], ["B", 0.795, 0.5665, 0.8911], ["B", 0.2192, 0.4074, 0.7772], ["B", 0.347, 0.4972, 0.9183], ["O", 0.0915, 0.0867, 0.7156], ["B", 0.9399, 0.7022, 0.9241], ["B", 0.4228, 0.3328, 0.4453], ["O", 0.3278, 0.19, 0.5415], ["B", 0.2343, 0.7534, 0.6088], ["O", 0.6194, 0.8908, 0.8369], ["O", 0.6298, 0.1092, 0.995], ["O", 0.9352, 0.6967, 0.5472], ["B", 0.8795, 0.7686, 0.5202], ["O", 0.8932, 0.3539, 0.8096], ["O", 0.5156, 0.2108, 0.9018], ["B", 0.957, 0.916, 0.8962], ["O", 0.4994, 0.2653, 0.4688], ["O", 0.0004, 0.7018, 0.9593], ["O", 0.1343, 0.1286, 0.4133], ["B", 0.7308, 0.6998, 0.6324], ["B", 0.661, 0.6022, 0.9449], ["O", 0.7623, 0.7431, 0.5079], ["B", 0.6516, 0.779, 0.8238], ["O", 0.534, 0.3989, 0.644], ["B", 0.5284, 0.0851, 0.5935], ["O", 0.876, 0.1914, 0.6556], ["O", 0.6361, 0.783, 0.6382], ["B", 0.9851, 0.86, 0.4666], ["O", 0.4618, 0.5059, 0.6991], ["O", 0.9069, 0.5921, 0.9063], ["O", 0.8809, 0.0127, 0.8899], ["O", 0.4329, 0.4115, 0.9096], ["B", 0.8782, 0.6371, 0.5779], ["O", 0.4666, 0.2797, 0.8364], ["O", 0.5217, 0.5707, 0.5392], ["O", 0.9932, 0.9612, 0.4431], ["O", 0.2812, 0.4883, 0.954], ["B", 0.0582, 0.9692, 0.722], ["O", 0.5354, 0.021, 0.4354], ["B", 0.6303, 0.3868, 0.6179], ["O", 0.1414, 0.1256, 0.8877], ["B", 0.3331, 0.9481, 0.583], ["O", 0.3586, 0.6644, 0.4958], ["O", 0.8791, 0.3767, 0.4126], ["O", 0.1855, 0.6541, 0.7996], ["O", 0.6178, 0.6181, 0.4115], ["O", 0.6866, 0.6134, 0.9056], ["O", 0.7857, 0.4768, 0.8617], ["O", 0.324, 0.3673, 0.7948], ["B", 0.2283, 0.1345, 0.5589], ["O", 0.4869, 0.0149, 0.6712], ["O", 0.5718, 0.714, 0.802], ["B", 0.186, 0.8717, 0.6701], ["O", 0.5663, 0.094, 0.8455], ["O", 0.3004, 0.2295, 0.6249], ["B", 0.9114, 0.092, 0.6345], ["B", 0.3706, 0.6424, 0.8598], ["O", 0.0531, 0.2256, 0.8356], ["O", 0.7685, 0.7302, 0.8303], ["O", 0.8992, 0.351, 0.9874], ["O", 0.1126, 0.4484, 0.5841], ["O", 0.1004, 0.151, 0.986], ["O", 0.3107, 0.2846, 0.4357], ["B", 0.2878, 0.3408, 0.6275], ["B", 0.0325, 0.2905, 0.8001], ["O", 0.2134, 0.6393, 0.593], ["O", 0.8292, 0.8555, 0.7042], ["B", 0.9201, 0.4759, 0.6978], ["O", 0.8911, 0.9773, 0.65], ["O", 0.4054, 0.854, 0.9842], ["O", 0.0811, 0.9148, 0.8922], ["O", 0.3215, 0.5911, 0.8939], ["B", 0.5272, 0.4563, 0.5573], ["B", 0.1514, 0.2131, 0.8584], ["O", 0.5058, 0.6128, 0.6392], ["O", 0.2601, 0.277, 0.8565], ["O", 0.9381, 0.8691, 0.5032], ["B", 0.4914, 0.6189, 0.7997], ["O", 0.3163, 0.8252, 0.5896], ["B", 0.4974, 0.5074, 0.6607], ["B", 0.62, 0.9912, 0.8603], ["B", 0.807, 0.9506, 0.6785], ["B", 0.5142, 0.1961, 0.8616], ["O", 0.3702, 0.864, 0.4107], ["O", 0.7935, 0.7044, 0.5982], ["O", 0.1192, 0.1965, 0.5573], ["O", 0.859, 0.8746, 0.9962], ["O", 0.3671, 0.838, 0.9178], ["O", 0.6982, 0.0101, 0.6828], ["O", 0.4351, 0.7992, 0.6665], ["B", 0.8363, 0.3086, 0.6502], ["O", 0.4582, 0.4459, 0.4324], ["O", 0.9495, 0.3079, 0.5819], ["O", 0.1022, 0.2979, 0.7103], ["B", 0.3468, 0.3102, 0.8291], ["B", 0.1655, 0.0054, 0.8834], ["B", 0.604, 0.0296, 0.6575], ["O", 0.2761, 0.9642, 0.8689], ["O", 0.8397, 0.7711, 0.7665], ["B", 0.6106, 0.2096, 0.465], ["B", 0.0744, 0.6496, 0.8034], ["O", 0.9044, 0.3997, 0.667], ["O", 0.9037, 0.5181, 0.5866], ["O", 0.2255, 0.4503, 0.7397], ["B", 0.989, 0.4271, 0.5829], ["O", 0.7901, 0.0323, 0.9516], ["O", 0.0437, 0.54, 0.4363], ["B", 0.7756, 0.0112, 0.9133], ["O", 0.6243, 0.4357, 0.5809], ["B", 0.8553, 0.7208, 0.8019], ["O", 0.9019, 0.8061, 0.9063], ["B", 0.5966, 0.003, 0.47], ["B", 0.3435, 0.895, 0.952], ["B", 0.4728, 0.302, 0.9252], ["O", 0.7324, 0.3294, 0.6298], ["O", 0.3545, 0.7658, 0.8538], ["O", 0.6343, 0.1077, 0.4882], ["O", 0.7625, 0.6188, 0.661], ["O", 0.5249, 0.1945, 0.5738], ["B", 0.7109, 0.8079, 0.4777], ["O", 0.2838, 0.9503, 0.6718], ["B", 0.7356, 0.593, 0.6997], ["B", 0.8462, 0.4173, 0.8355], ["O", 0.4325, 0.5753, 0.8329], ["B", 0.1963, 0.5214, 0.6017], ["O", 0.1709, 0.7841, 0.6417], ["O", 0.0993, 0.8759, 0.6985], ["O", 0.0163, 0.2086, 0.7685], ["B", 0.4051, 0.9223, 0.6696], ["O", 0.974, 0.9346, 0.7502], ["O", 0.5752, 0.675, 0.9627], ["O", 0.7257, 0.5127, 0.9639], ["B", 0.435, 0.6176, 0.5171], ["O", 0.1047, 0.3966, 0.794], ["O", 0.0357, 0.5062, 0.7103], ["O", 0.7549, 0.7918, 0.4401], ["O", 0.9787, 0.0997, 0.6008], ["O", 0.2585, 0.9873, 0.9562], ["B", 0.0678, 0.1992, 0.7325], ["O", 0.6218, 0.0722, 0.6203], ["O", 0.6307, 0.6268, 0.7191], ["O", 0.6989, 0.2463, 0.4394], ["B", 0.8837, 0.854, 0.7399], ["B", 0.4285, 0.2492, 0.555], ["O", 0.2055, 0.683, 0.4277], ["O", 0.8222, 0.5248, 0.7185], ["B", 0.5251, 0.7341, 0.6489], ["O", 0.2338, 0.0168, 0.5727], ["O", 0.4361, 0.3748, 0.5485], ["B", 0.1208, 0.4192, 0.7198], ["B", 0.329, 0.8558, 0.8798], ["O", 0.4729, 0.2879, 0.9648], ["O", 0.4505, 0.9893, 0.5871], ["B", 0.0174, 0.2003, 0.5803], ["B", 0.09, 0.6569, 0.4399], ["O", 0.4719, 0.5639, 0.7647], ["B", 0.5218, 0.5671, 0.7282], ["O", 0.6632, 0.9882, 0.8979]]}, "structure_after_r2scan": {"lattice_angstrom": [[10.88, 0.0, 0.0], [0.0, 10.88, 0.0], [0.0, 0.0, 34.151]], "sites_fractional": [["Si", 0.0309, 0.0263, 0.4001], ["Si", 0.2344, 0.2307, 0.3966], ["Si", 0.9799, 0.479, 0.3965], ["Si", 0.2721, 0.7671, 0.395], ["Si", 0.4756, 0.9667, 0.3961], ["Si", 0.7694, 0.2838, 0.3989], ["Si", 0.5186, 0.5192, 0.3947], ["Si", 0.7161, 0.7269, 0.3974], ["Si", 0.1233, 0.3719, 0.3583], ["Si", 0.3764, 0.1209, 0.3589], ["Si", 0.1263, 0.8792, 0.3589], ["Si", 0.3757, 0.6249, 0.3565], ["Si", 0.6285, 0.3785, 0.3566], ["Si", 0.8745, 0.1263, 0.3633], ["Si", 0.6207, 0.8698, 0.3565], ["Si", 0.8721, 0.6276, 0.3603], ["Si", 0.9968, 0.2467, 0.3191], ["Si", 0.2506, 0.0003, 0.3179], ["Si", 0.9993, 0.7516, 0.3198], ["Si", 0.2481, 0.4981, 0.3186], ["Si", 0.5006, 0.2489, 0.3191], ["Si", 0.7515, 0.0014, 0.3203], ["Si", 0.4985, 0.7479, 0.3164], ["Si", 0.7526, 0.504, 0.3177], ["Si", 0.125, 0.125, 0.2787], ["Si", 0.375, 0.375, 0.2787], ["Si", 0.125, 0.625, 0.2787], ["Si", 0.375, 0.875, 0.2787], ["Si", 0.625, 0.125, 0.2787], ["Si", 0.875, 0.375, 0.2787], ["Si", 0.625, 0.625, 0.2787], ["Si", 0.875, 0.875, 0.2787], ["Si", 0.0, 0.0, 0.2389], ["Si", 0.25, 0.25, 0.2389], ["Si", 0.0, 0.5, 0.2389], ["Si", 0.25, 0.75, 0.2389], ["Si", 0.5, 0.0, 0.2389], ["Si", 0.75, 0.25, 0.2389], ["Si", 0.5, 0.5, 0.2389], ["Si", 0.75, 0.75, 0.2389], ["Si", 0.125, 0.375, 0.1991], ["Si", 0.375, 0.125, 0.1991], ["Si", 0.125, 0.875, 0.1991], ["Si", 0.375, 0.625, 0.1991], ["Si", 0.625, 0.375, 0.1991], ["Si", 0.875, 0.125, 0.1991], ["Si", 0.625, 0.875, 0.1991], ["Si", 0.875, 0.625, 0.1991], ["Si", 0.0, 0.25, 0.1593], ["Si", 0.25, 0.0, 0.1593], ["Si", 0.0, 0.75, 0.1593], ["Si", 0.25, 0.5, 0.1593], ["Si", 0.5, 0.25, 0.1593], ["Si", 0.75, 0.0, 0.1593], ["Si", 0.5, 0.75, 0.1593], ["Si", 0.75, 0.5, 0.1593], ["Si", 0.125, 0.125, 0.1195], ["Si", 0.375, 0.375, 0.1195], ["Si", 0.125, 0.625, 0.1195], ["Si", 0.375, 0.875, 0.1195], ["Si", 0.625, 0.125, 0.1195], ["Si", 0.875, 0.375, 0.1195], ["Si", 0.625, 0.625, 0.1195], ["Si", 0.875, 0.875, 0.1195], ["Si", 0.0006, 0.9976, 0.0802], ["Si", 0.2547, 0.2508, 0.08], ["Si", 0.0026, 0.5028, 0.0806], ["Si", 0.2471, 0.7537, 0.0776], ["Si", 0.4964, 0.9984, 0.0781], ["Si", 0.7516, 0.2468, 0.0816], ["Si", 0.5058, 0.4943, 0.0789], ["Si", 0.7494, 0.7468, 0.0792], ["Si", 0.1286, 0.3783, 0.0409], ["Si", 0.3683, 0.1262, 0.0376], ["Si", 0.1202, 0.8813, 0.0363], ["Si", 0.3849, 0.6285, 0.0396], ["Si", 0.633, 0.365, 0.0398], ["Si", 0.8703, 0.1192, 0.0425], ["Si", 0.632, 0.8788, 0.0391], ["Si", 0.8762, 0.618, 0.04], ["Si", 0.996, 0.249, 0.0076], ["Si", 0.2031, 0.0473, 0.9985], ["Si", 0.9622, 0.7766, 0.0022], ["Si", 0.2616, 0.4992, 0.0032], ["Si", 0.5295, 0.2176, 0.0017], ["Si", 0.7525, 0.0064, 0.9967], ["Si", 0.5066, 0.757, 0.0004], ["Si", 0.7915, 0.4542, 0.0023], ["O", 0.9601, 0.6953, 0.8167], ["O", 0.2357, 0.4753, 0.6375], ["O", 0.0054, 0.7507, 0.4454], ["O", 0.6341, 0.8993, 0.4876], ["B", 0.7961, 0.5843, 0.8928], ["B", 0.2083, 0.4319, 0.7779], ["B", 0.338, 0.5087, 0.921], ["O", 0.0667, 0.1127, 0.7216], ["B", 0.9453, 0.7119, 0.9257], ["B", 0.4192, 0.3377, 0.4441], ["O", 0.2747, 0.2226, 0.5435], ["B", 0.1837, 0.7736, 0.614], ["O", 0.5865, 0.8955, 0.8419], ["O", 0.6254, 0.1097, 0.9921], ["O", 0.9199, 0.7217, 0.5537], ["B", 0.8795, 0.7747, 0.5201], ["O", 0.884, 0.3846, 0.8072], ["O", 0.5082, 0.2256, 0.8998], ["B", 0.9628, 0.9252, 0.8969], ["O", 0.4929, 0.2656, 0.4671], ["O", 0.0054, 0.7083, 0.9606], ["O", 0.1328, 0.1311, 0.4127], ["B", 0.7005, 0.731, 0.6346], ["B", 0.6628, 0.6103, 0.947], ["O", 0.7678, 0.7408, 0.5051], ["B", 0.6464, 0.7943, 0.8294], ["O", 0.4835, 0.4129, 0.6451], ["B", 0.4715, 0.1053, 0.5985], ["O", 0.8306, 0.2164, 0.6594], ["O", 0.5981, 0.8047, 0.6405], ["B", 0.9811, 0.8618, 0.4625], ["O", 0.4461, 0.5211, 0.7041], ["O", 0.9099, 0.6039, 0.9069], ["O", 0.8864, 0.0209, 0.8896], ["O", 0.4208, 0.4223, 0.9102], ["B", 0.8478, 0.6674, 0.5818], ["O", 0.4615, 0.296, 0.834], ["O", 0.5114, 0.5795, 0.5404], ["O", 0.9843, 0.9691, 0.4419], ["O", 0.2731, 0.4953, 0.9564], ["B", 0.0169, 0.0006, 0.7264], ["O", 0.5428, 0.0184, 0.4353], ["B", 0.5884, 0.4025, 0.6223], ["O", 0.1263, 0.1366, 0.8858], ["B", 0.2753, 0.9724, 0.5867], ["O", 0.3838, 0.7165, 0.4969], ["O", 0.8775, 0.3803, 0.4125], ["O", 0.1823, 0.6823, 0.7957], ["O", 0.6176, 0.6207, 0.4112], ["O", 0.6909, 0.6329, 0.9082], ["O", 0.7808, 0.502, 0.8613], ["O", 0.3143, 0.3856, 0.7934], ["B", 0.1775, 0.164, 0.5609], ["O", 0.4421, 0.0242, 0.6778], ["O", 0.5881, 0.7021, 0.8106], ["B", 0.1373, 0.8895, 0.6755], ["O", 0.5531, 0.1053, 0.8442], ["O", 0.2586, 0.245, 0.6289], ["B", 0.8654, 0.117, 0.6384], ["B", 0.3576, 0.658, 0.8637], ["O", 0.0362, 0.2818, 0.8457], ["O", 0.7725, 0.7815, 0.8338], ["O", 0.8968, 0.3517, 0.9872], ["O", 0.0655, 0.4671, 0.5966], ["O", 0.0976, 0.1521, 0.986], ["O", 0.3063, 0.2935, 0.4336], ["B", 0.2486, 0.3553, 0.6345], ["B", 0.0261, 0.3257, 0.8067], ["O", 0.1782, 0.6537, 0.6021], ["O", 0.7813, 0.8834, 0.7089], ["B", 0.9003, 0.5005, 0.6974], ["O", 0.8446, 0.0026, 0.6542], ["O", 0.4048, 0.8565, 0.9843], ["O", 0.0868, 0.9236, 0.8917], ["O", 0.3129, 0.6077, 0.8984], ["B", 0.5016, 0.4641, 0.5575], ["B", 0.1401, 0.2323, 0.86], ["O", 0.4787, 0.6267, 0.6433], ["O", 0.2575, 0.2699, 0.8518], ["O", 0.948, 0.8626, 0.501], ["B", 0.4859, 0.6324, 0.8048], ["O", 0.252, 0.8501, 0.5918], ["B", 0.4657, 0.5217, 0.6648], ["B", 0.6074, 0.0048, 0.8607], ["B", 0.7605, 0.9779, 0.6829], ["B", 0.5056, 0.2107, 0.8597], ["O", 0.3719, 0.8679, 0.411], ["O", 0.7605, 0.7383, 0.5998], ["O", 0.0686, 0.2269, 0.5609], ["O", 0.8537, 0.8739, 0.995], ["O", 0.3849, 0.8629, 0.9167], ["O", 0.6527, 0.0387, 0.6868], ["O", 0.3915, 0.8114, 0.6656], ["B", 0.803, 0.3372, 0.6542], ["O", 0.458, 0.4514, 0.4328], ["O", 0.8994, 0.3345, 0.5867], ["O", 0.0628, 0.3245, 0.7175], ["B", 0.3405, 0.3203, 0.8262], ["B", 0.1652, 0.0196, 0.8829], ["B", 0.5544, 0.0522, 0.6628], ["O", 0.2798, 0.9867, 0.8702], ["O", 0.8326, 0.7846, 0.7672], ["B", 0.6068, 0.2146, 0.4642], ["B", 0.0738, 0.6867, 0.8041], ["O", 0.8875, 0.4223, 0.6668], ["O", 0.8606, 0.5462, 0.5904], ["O", 0.2056, 0.4722, 0.7399], ["B", 0.9427, 0.4524, 0.5902], ["O", 0.7928, 0.0358, 0.951], ["O", 0.0489, 0.5432, 0.4338], ["B", 0.7801, 0.0226, 0.9122], ["O", 0.5895, 0.4357, 0.5839], ["B", 0.8543, 0.7572, 0.805], ["O", 0.9091, 0.8171, 0.9084], ["B", 0.602, 0.0077, 0.4705], ["B", 0.3503, 0.9067, 0.9522], ["B", 0.4657, 0.3128, 0.9248], ["O", 0.6925, 0.3704, 0.6404], ["O", 0.3349, 0.7793, 0.856], ["O", 0.6322, 0.1153, 0.4883], ["O", 0.7439, 0.6565, 0.6634], ["O", 0.4732, 0.2061, 0.5748], ["B", 0.7145, 0.8113, 0.4763], ["O", 0.2406, 0.9594, 0.6783], ["B", 0.7156, 0.6201, 0.7009], ["B", 0.8386, 0.4432, 0.8347], ["O", 0.419, 0.591, 0.8366], ["B", 0.1546, 0.538, 0.612], ["O", 0.1178, 0.8053, 0.6465], ["O", 0.0485, 0.9025, 0.7032], ["O", 0.0273, 0.2271, 0.7794], ["B", 0.361, 0.9325, 0.6732], ["O", 0.9237, 0.9772, 0.7525], ["O", 0.576, 0.679, 0.9654], ["O", 0.7255, 0.5143, 0.9634], ["B", 0.4424, 0.6473, 0.5177], ["O", 0.0978, 0.4299, 0.7974], ["O", 0.0159, 0.5337, 0.7097], ["O", 0.7509, 0.7982, 0.4381], ["O", 0.93, 0.1248, 0.6041], ["O", 0.2611, 0.9948, 0.9567], ["B", 0.0513, 0.223, 0.7406], ["O", 0.5642, 0.1004, 0.6259], ["O", 0.6112, 0.6511, 0.7209], ["O", 0.6959, 0.2524, 0.4391], ["B", 0.8467, 0.882, 0.7426], ["B", 0.3842, 0.2685, 0.555], ["O", 0.2091, 0.6914, 0.4309], ["O", 0.8003, 0.5449, 0.7179], ["B", 0.4895, 0.7504, 0.6509], ["O", 0.1827, 0.0456, 0.5739], ["O", 0.4077, 0.3904, 0.5457], ["B", 0.0954, 0.4451, 0.7227], ["B", 0.3307, 0.8764, 0.8806], ["O", 0.4711, 0.2943, 0.9642], ["O", 0.3923, 0.0089, 0.5954], ["B", 0.9674, 0.2269, 0.5841], ["B", 0.0891, 0.6623, 0.4375], ["O", 0.4568, 0.5927, 0.7684], ["B", 0.5058, 0.5894, 0.7318], ["O", 0.6683, 0.0113, 0.8951]]}, "definitions": "The barrier for holes is the channel's valence edge less the insulator's, and that for electrons is the insulator's conduction edge less the channel's. By our own rule, the glass's valence edge passes over one filled level for every 20 anions, which in oxides usually puts it 0.2 to 0.7 eV under the highest, and with nitrogen can put it further. Its conduction edge passes over up to as many empty levels that are spread over fewer than ten atoms.", "run_times": ["r²SCAN and HSE06 on the channel's crystal in our DFT code (8 atoms): 26 s on 16 vCPUs (Intel Xeon).", "melt, quench and vibrations of the glass with PET-MAD, 6 runs (130 atoms): 1,594 to 1,760 s each on 4 vCPUs (Intel Xeon).", "r²SCAN relaxation of the glass in our DFT code, 6 runs (130 atoms): 505 to 1,236 s each on 16 vCPUs (AMD EPYC, Intel Xeon).", "levels of the glass in our DFT code, once with HSE06 and twice with dielectric-dependent PBE0, 6 runs (130 atoms): 222 to 370 s each on 16 vCPUs (AMD EPYC, Intel Xeon).", "melt and quench of the insulator on the channel with PET-MAD, 10 runs (249 atoms): 623 to 1,571 s each on 16 vCPUs (AMD EPYC, Intel Xeon).", "r²SCAN relaxation of the stack in our DFT code, 10 runs (249 atoms): 131 to 528 s each on 16 vCPUs (AMD EPYC, Intel Xeon)."]}